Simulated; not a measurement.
{"material": "amorphous SiO₂/largely crystalline HfO₂ with an oxide layer of 50% Tb and 50% Tm", "family": "dipole layers between amorphous silica and largely crystalline hafnia", "design": {"dopant": "Tb", "codopant": "Tm", "share": 50}, "added_cations_1e14_per_cm2": {"Tb": 3.63, "Tm": 3.63}, "method": "Learned potentials made this structure. NEP89 quenched the two films, and PET-MAD relaxed them, and then, with every mass set to 25 u, melted the middle of the stack at 5000 K, held it at 3200 K for 4.5 ps, cooled it to 1400 K in 9 ps and then to 100 K, and relaxed it. r²SCAN in our DFT code at 500 eV (PAW, Γ point, dipole correction) then relaxed it for up to 12 steps, towards 0.12 eV/Å. Atoms tagged 0 stayed where the potentials put them, and those tagged 2 moved as one body. The undoped stacks' and crystalline oxides' values were calculated beforehand in our DFT code, with the same PAW files. A threshold shift is the vacuum step of a blank, which is the same stack with a layer of HfO₂, less this stack's. The learned potential is poor for open 4f shells, so it melted Y in place of Tb, and only the DFT relaxation tells the two apart. There Tb is trivalent, with its 4f electrons held in the core, so their levels are left out of the gap. The learned potential is poor for open 4f shells, so it melted Lu in place of Tm, and only the DFT relaxation tells the two apart. There Tm is trivalent, with its 4f electrons held in the core, so their levels are left out of the gap.", "check_against_measurements": "This method missed its check: for six elements, differences between mean shifts were 0.32 V off, where 0.25 was allowed and predicting no change gives 0.44. That supports a large change's direction, and not its size. The other quantities are unchecked. No measured shift was compared for Tb. No measured shift was compared for Tm.", "limits": "There is no silicon channel, gate metal or fixed charge, and the layer was put at the interface by hand. The potentials have no explicit long-range electrostatics. PET-MAD's energies favour large dipoles more than r²SCAN's do, so it probably exaggerates differences between layers. The slab's free faces can set its gap. The melt's height is fixed by an assumed volume for each oxide, which the added thickness mostly repeats.", "note": "This is one small glass. Its step scatters from glass to glass by 0.6 to 1.2 V, depending on the layer, so only the mean of many is a prediction. A state's shares are as our DFT code divides it among the atoms, and another division would give other shares.", "caution": "Some of these results are doubtful; see the notes after them.", "zero_of_the_shifts": "The blank only adds HfO₂ to HfO₂, which should shift nothing, yet its vacuum step lies 0.26 ± 0.05 V from that of the stack with no layer, for an unknown cause. So the zero of these shifts is unsure by about that much, and those from the blank were mostly more negative than the measured ones.", "threshold_shift_of_all_cells_V": {"mean": -0.295, "standard_error": 0.077, "cells": 128, "mean_from_the_stack_with_no_layer": -0.03}, "r2SCAN": {"vacuum_step_hafnia_less_silica_eV": -1.638, "slab_gap_eV": 4.001, "highest_filled_state_shares": {"Si": 0.01, "O": 0.96, "Hf": 0.01, "Tb": 0.01, "Tm": 0.01}, "lowest_empty_state_shares": {"Si": 0.0, "O": 0.39, "Hf": 0.61, "Tb": 0.0, "Tm": 0.0}, "threshold_shift_V": -0.504, "largest_force_left_eV_per_angstrom": 0.263, "dopants": {"Tb": {"effective_coordination_number": 4.62, "oxygen_bond_angstrom": 2.236, "share_of_its_oxygens_on_Si": 0.24, "share_of_its_oxygens_on_Hf": 0.65}, "Tm": {"effective_coordination_number": 5.06, "oxygen_bond_angstrom": 2.222, "share_of_its_oxygens_on_Si": 0.53, "share_of_its_oxygens_on_Hf": 0.53}}, "Si_O_Si_bridges": 42, "oxygens_on_one_Si": 12, "O_O_bonds": 0}, "structure_from_the_learned_potentials": {"cell_angstrom": [10.5, 10.5, 29.0], "elements": "Si Si O O O Si O Si Si O O Si O O Si O O O O O O Si O O Si Si Si Si O O O Si O O O O Si O Si O O O O O Si O O O Si O O Si O Si O O Si O O O Si O Si O O O O O Si O Si O Hf O Hf O O O O O O O O O Hf Hf Hf Hf O O O O O O O Hf Hf Hf O O O O O Hf Hf O O O O Hf O Hf O O O Hf O Hf Hf O Hf O O Hf O O O O Hf Hf Hf O Hf O O O O O Hf O Hf O O O Tb O O Tm O O Tm O O O O O O O Tm Tb Tm Tb Tb O", "tags": "11010011101110000100101101000010011000100000001101111100010111110011101111111111112121212122211211222122222122221212212212121221212111212111122211111111111111111111", "positions_angstrom": [[0.096, 5.903, 13.572], [5.795, 7.584, 9.481], [6.332, 1.3, 5.178], [3.596, 4.416, 12.649], [5.314, 8.679, 8.385], [4.929, 1.329, 6.031], [3.584, 1.262, 12.028], [7.223, 3.879, 10.368], [10.456, 1.131, 12.699], [9.841, 3.925, 6.905], [7.936, 0.052, 11.148], [8.385, 8.552, 15.507], [2.056, 3.117, 11.024], [1.359, 10.039, 5.424], [8.41, 9.022, 7.372], [3.289, 8.158, 5.605], [5.456, 6.79, 6.401], [7.759, 2.609, 11.27], [3.045, 9.826, 7.617], [9.927, 9.384, 6.943], [4.556, 6.708, 10.05], [8.284, 3.799, 7.366], [1.943, 0.716, 10.038], [0.271, 10.023, 12.718], [10.483, 0.13, 6.07], [9.89, 8.649, 12.784], [7.74, 1.018, 5.952], [6.879, 6.454, 7.096], [4.402, 2.863, 6.112], [0.426, 1.409, 6.94], [10.393, 1.706, 11.195], [3.821, 6.833, 6.384], [3.861, 0.31, 5.341], [6.378, 1.072, 12.972], [6.716, 4.051, 13.599], [8.003, 7.577, 6.767], [0.567, 2.962, 7.331], [3.082, 6.84, 7.862], [1.116, 2.108, 10.219], [7.867, 2.301, 6.939], [8.279, 9.181, 8.964], [9.19, 0.723, 5.198], [6.716, 6.516, 8.715], [3.444, 5.372, 5.757], [4.472, 10.071, 8.391], [1.948, 3.514, 6.757], [9.316, 9.529, 16.398], [4.393, 10.436, 9.934], [2.856, 9.693, 5.987], [6.547, 6.653, 13.448], [7.531, 5.212, 11.294], [3.498, 5.82, 9.106], [6.554, 8.295, 10.732], [7.439, 5.382, 12.926], [8.104, 3.951, 8.958], [0.556, 2.949, 8.949], [3.469, 4.04, 6.707], [0.386, 7.437, 13.088], [7.447, 10.14, 6.734], [7.299, 1.255, 15.728], [7.742, 1.282, 12.17], [2.966, 9.292, 11.892], [2.292, 4.557, 11.664], [1.038, 5.018, 12.576], [3.98, 4.497, 8.212], [5.157, 0.792, 7.565], [2.457, 5.499, 10.313], [8.958, 1.377, 13.267], [3.167, 0.107, 10.979], [7.414, 4.981, 6.671], [8.001, 9.082, 10.548], [9.162, 8.322, 11.363], [7.466, 6.855, 19.506], [1.872, 0.237, 15.868], [7.62, 1.986, 19.592], [6.551, 6.142, 17.792], [4.388, 1.914, 14.52], [7.274, 3.17, 18.032], [9.479, 3.853, 16.196], [9.425, 8.059, 20.142], [5.811, 2.932, 20.19], [0.789, 2.372, 17.985], [2.345, 9.669, 23.814], [5.745, 8.174, 20.124], [2.343, 2.984, 22.288], [2.356, 3.704, 18.144], [5.842, 8.233, 22.294], [9.529, 9.279, 18.361], [4.093, 6.83, 21.808], [9.017, 0.593, 19.097], [9.344, 9.665, 23.818], [7.592, 9.352, 22.001], [2.342, 1.608, 23.761], [5.89, 5.589, 20.042], [6.769, 8.825, 15.628], [4.095, 0.319, 23.386], [5.734, 0.334, 15.046], [9.977, 5.66, 16.796], [2.343, 6.859, 23.763], [0.593, 9.352, 21.998], [0.596, 6.831, 21.807], [9.124, 5.909, 18.794], [0.593, 4.102, 21.995], [5.843, 2.985, 22.288], [7.594, 0.318, 23.387], [2.341, 4.417, 23.815], [7.591, 6.832, 21.808], [5.515, 4.472, 16.216], [4.092, 1.581, 21.804], [7.594, 5.568, 23.387], [0.596, 1.58, 21.802], [9.343, 2.984, 22.288], [9.392, 2.83, 20.214], [5.844, 4.413, 23.817], [4.81, 10.38, 16.752], [4.093, 5.568, 23.389], [7.594, 1.58, 21.804], [5.637, 9.432, 18.291], [0.594, 5.568, 23.386], [9.344, 6.855, 23.761], [0.387, 1.48, 19.678], [4.093, 4.103, 22.0], [4.194, 2.726, 18.115], [9.343, 8.234, 22.292], [2.313, 7.581, 20.069], [4.096, 9.355, 21.997], [9.343, 1.604, 23.757], [8.566, 6.967, 15.967], [2.344, 8.235, 22.291], [4.274, 1.511, 19.697], [0.594, 0.319, 23.384], [4.27, 7.915, 17.875], [4.189, 6.862, 19.654], [3.709, 10.234, 19.132], [5.843, 9.662, 23.822], [0.997, 5.228, 18.284], [9.344, 4.415, 23.815], [2.332, 2.548, 20.057], [5.645, 4.343, 18.406], [0.861, 10.204, 18.889], [0.477, 6.73, 19.589], [5.844, 1.603, 23.755], [7.594, 4.103, 21.998], [5.84, 6.854, 23.763], [2.457, 9.422, 17.53], [5.643, 3.613, 10.396], [3.699, 5.19, 18.655], [2.849, 0.344, 13.9], [2.256, 3.582, 16.139], [4.497, 9.444, 14.093], [3.832, 4.28, 14.898], [9.017, 5.492, 13.422], [8.775, 8.788, 13.938], [1.053, 1.786, 13.665], [0.472, 7.8, 17.88], [7.552, 8.616, 18.373], [4.119, 6.455, 14.71], [6.148, 0.564, 19.365], [5.961, 6.717, 15.793], [7.403, 3.292, 15.714], [5.098, 2.744, 12.282], [4.485, 7.684, 12.941], [0.624, 2.094, 15.843], [0.565, 5.816, 15.109]]}, "structure_after_r2SCAN": {"cell_angstrom": [10.5, 10.5, 29.0], "elements": "Si Si O O O Si O Si Si O O Si O O Si O O O O O O Si O O Si Si Si Si O O O Si O O O O Si O Si O O O O O Si O O O Si O O Si O Si O O Si O O O Si O Si O O O O O Si O Si O Hf O Hf O O O O O O O O O Hf Hf Hf Hf O O O O O O O Hf Hf Hf O O O O O Hf Hf O O O O Hf O Hf O O O Hf O Hf Hf O Hf O O Hf O O O O Hf Hf Hf O Hf O O O O O Hf O Hf O O O Tb O O Tm O O Tm O O O O O O O Tm Tb Tm Tb Tb O", "tags": "11010011101110000100101101000010011000100000001101111100010111110011101111111111112121212122211211222122222122221212212212121221212111212111122211111111111111111111", "positions_angstrom": [[-0.006, 5.958, 13.391], [5.782, 7.568, 9.474], [6.332, 1.3, 5.178], [3.523, 4.557, 12.498], [5.314, 8.679, 8.385], [4.929, 1.329, 6.031], [3.359, 1.022, 12.091], [7.247, 3.87, 10.358], [10.514, 1.114, 12.641], [9.841, 3.925, 6.905], [7.794, 0.162, 11.036], [8.347, 8.74, 15.279], [2.182, 3.101, 10.945], [1.359, 10.039, 5.424], [8.41, 9.022, 7.372], [3.289, 8.158, 5.605], [5.456, 6.79, 6.401], [8.015, 2.765, 11.284], [3.045, 9.826, 7.617], [9.927, 9.384, 6.943], [4.553, 6.663, 10.04], [8.284, 3.799, 7.366], [1.937, 0.69, 9.91], [0.448, 10.036, 12.606], [10.483, 0.13, 6.07], [10.044, 8.679, 12.603], [7.74, 1.018, 5.952], [6.879, 6.454, 7.096], [4.402, 2.863, 6.112], [0.426, 1.409, 6.94], [10.472, 1.72, 11.164], [3.821, 6.833, 6.384], [3.861, 0.31, 5.341], [6.358, 1.28, 12.833], [6.594, 4.19, 13.433], [8.003, 7.577, 6.767], [0.567, 2.962, 7.331], [3.082, 6.84, 7.862], [1.176, 2.091, 10.168], [7.867, 2.301, 6.939], [8.279, 9.181, 8.964], [9.19, 0.723, 5.198], [6.716, 6.516, 8.715], [3.444, 5.372, 5.757], [4.472, 10.071, 8.391], [1.948, 3.514, 6.757], [9.1, 9.808, 16.224], [4.411, 10.569, 9.908], [2.856, 9.693, 5.987], [6.458, 6.785, 13.298], [7.38, 5.306, 11.15], [3.468, 5.824, 9.087], [6.517, 8.325, 10.721], [7.314, 5.503, 12.77], [8.104, 3.951, 8.958], [0.556, 2.949, 8.949], [3.469, 4.04, 6.707], [0.473, 7.388, 12.755], [7.447, 10.14, 6.734], [7.25, 1.444, 15.602], [7.768, 1.404, 12.066], [2.949, 8.972, 11.359], [2.197, 4.593, 11.556], [0.919, 4.906, 12.515], [3.98, 4.497, 8.212], [5.157, 0.792, 7.565], [2.337, 5.532, 10.216], [8.98, 1.248, 13.167], [3.088, -0.021, 10.877], [7.414, 4.981, 6.671], [7.94, 9.166, 10.519], [9.17, 8.467, 11.268], [7.056, 7.287, 19.28], [1.548, 0.542, 15.98], [7.202, 2.414, 19.399], [6.15, 6.592, 17.582], [4.352, 2.254, 14.362], [6.887, 3.587, 17.846], [9.121, 4.124, 16.016], [8.962, 8.474, 19.943], [5.393, 3.392, 19.989], [0.413, 2.772, 17.797], [1.921, 10.13, 23.61], [5.332, 8.591, 19.938], [1.919, 3.446, 22.085], [1.991, 4.083, 17.896], [5.419, 8.694, 22.09], [9.062, 9.718, 18.206], [3.67, 7.291, 21.604], [8.592, 1.092, 18.766], [8.921, 10.126, 23.615], [7.169, 9.813, 21.798], [1.919, 2.069, 23.557], [5.504, 6.014, 19.833], [6.756, 9.074, 15.108], [3.672, 0.78, 23.182], [5.854, 0.398, 14.747], [9.672, 5.889, 16.625], [1.92, 7.32, 23.56], [0.17, 9.813, 21.794], [0.172, 7.292, 21.603], [8.73, 6.295, 18.612], [0.169, 4.563, 21.792], [5.42, 3.446, 22.085], [7.171, 0.779, 23.183], [1.917, 4.878, 23.611], [7.168, 7.293, 21.604], [5.249, 4.825, 16.021], [3.668, 2.042, 21.601], [7.17, 6.029, 23.183], [0.172, 2.041, 21.599], [8.92, 3.445, 22.084], [8.967, 3.271, 20.024], [5.421, 4.874, 23.614], [4.729, 10.664, 16.379], [3.669, 6.03, 23.185], [7.171, 2.041, 21.6], [5.172, 9.882, 18.132], [0.17, 6.029, 23.182], [8.92, 7.316, 23.557], [-0.042, 1.937, 19.488], [3.67, 4.564, 21.796], [3.83, 3.14, 17.891], [8.92, 8.695, 22.089], [1.892, 8.022, 19.848], [3.673, 9.816, 21.793], [8.92, 2.065, 23.553], [8.306, 7.2, 15.844], [1.921, 8.696, 22.087], [3.869, 1.98, 19.506], [0.171, 0.78, 23.181], [3.81, 8.363, 17.767], [3.779, 7.253, 19.466], [3.312, 10.731, 18.86], [5.419, 10.124, 23.619], [0.638, 5.611, 18.125], [8.92, 4.876, 23.612], [1.931, 3.01, 19.853], [5.266, 4.777, 18.18], [0.368, 10.588, 18.912], [0.024, 7.113, 19.418], [5.421, 2.064, 23.552], [7.17, 4.564, 21.795], [5.417, 7.315, 23.56], [1.881, 9.614, 17.592], [5.718, 3.408, 10.369], [3.316, 5.607, 18.404], [2.86, 0.69, 14.234], [1.905, 3.827, 15.914], [4.363, 9.628, 13.854], [3.589, 4.513, 14.716], [8.913, 5.624, 13.218], [9.015, 8.787, 13.821], [1.017, 1.865, 13.641], [0.048, 8.207, 17.769], [7.109, 9.065, 18.137], [3.919, 6.661, 14.466], [5.725, 1.005, 19.197], [5.765, 7.001, 15.488], [7.053, 3.512, 15.54], [4.792, 2.691, 12.129], [4.34, 7.838, 12.658], [0.2, 2.317, 15.688], [0.331, 6.037, 14.972]]}, "notes_on_the_results": {"known_limit": "Where our DFT code holds a lanthanide's 4f shell in the core, it uses pslibrary's PAW files with an added f projector. That projector was set by agreement with VASP, so a repeat in VASP isn't wholly independent. "}, "run_times": ["melt and quench of 2 cells with the learned potential PET-MAD, 64 runs (164 atoms): 1,967 to 5,433 s each on 4 vCPUs (AMD EPYC, Intel Xeon).", "r²SCAN relaxation in our DFT code, 128 runs (164 atoms): 155 to 978 s each on 16 vCPUs (AMD EPYC, Intel Xeon).", "HSE06 single point in our DFT code, 4 runs (164 atoms): 608 to 1,750 s each on 16 vCPUs (AMD EPYC, Intel Xeon)."]}